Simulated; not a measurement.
{"formula": "CaMg2Ga", "space_group": "Cmcm", "property": "surface energy and work function", "of": {"face": "(1 0 0)", "termination": "CaMg2Ga, with CaMg2Ga at 2.23 Å beneath it as cut"}, "method": {"name": "r²SCAN on a slab", "program": "dft", "known_error": "In our r²SCAN tests, work functions were 0.2 eV too low on average and up to 0.7 (37 faces of 16 crystals), and five elements' mean surface energies within 21% of measurement; compounds' are untested."}, "notes": ["The surface stress is rough: in our test on one face of a metal, it went from 0.8 to 1.9 N/m with the mesh and the thickness.", "The cut breaks 18.5 Ca–Mg (3.41 to 3.56 Å), 9.2 Mg–Ga (2.83 Å), 4.6 Ca–Ga (3.23 Å) and 4.6 Mg–Mg (3.31 Å) bonds per nm², for the two new faces together.", "The slab is bare and stoichiometric. A learned potential (PET-OMat) chose its cut and starting positions, from which r²SCAN relaxed it. A reconstruction may have been missed, and no other thickness was tried."], "values": {"surface_energy_J_per_m2": 0.93, "work_function_eV": 3.48, "tensile_surface_stress_averaged_over_directions_N_per_m": 0.1, "outer_atoms_move_out_from_slab_middle_A": {"Ga": -0.09, "Mg": -0.12, "Ca": -0.07}}, "structure": {"cell": {"a": 4.463, "b": 10.953, "c": 7.904}, "sites": [["Ca", "4c", 0, 0.0653, 0.25], ["Mg", "8f", 0, 0.3536, 0.0569], ["Ga", "4c", 0, 0.7779, 0.25]], "relaxed_in": "r²SCAN", "starting_structure": "a calculated one from the Alexandria database", "slab": {"atoms": 40, "thickness_A": 11.2, "surface_cell": {"a": 7.9, "b": 10.95, "gamma": 90.0}}}, "ground_state": {"method": "r²SCAN", "program": "dft", "energy_above_hull_meV_per_atom": 0, "magnetic_order": "none"}, "run_times": {"this_property": ["The learned potential PET-OMat, first guess at the structure, which DFT may not use (8 atoms): 10 s on 4 vCPUs (Intel Xeon).", "The learned potential PET-OMat, screening and relaxations of candidate slabs, 3 runs (at most 112 atoms): from 25 s (1 face) to 1.8 min (14 faces) on 16 vCPUs, summing to 3.0 min.", "r²SCAN relaxation in a fixed cell, 4 runs (cell with vacuum): from 23 s (24 atoms, 45 k-points, 4 steps) to 1.9 min (32 atoms, 35 k-points, 6 steps) on 16 vCPUs (Intel Xeon), summing to 3.2 min.", "r²SCAN single point, 8 runs: from 12 s (8 atoms, 1,521 k-points) to 1.7 min (32 atoms, 70 k-points, cell with vacuum) on 16 vCPUs (Intel Xeon), summing to 5.0 min.", "Together these used 3.0 vCPU-hours.", "These runs were for 4 cuts of its faces together."]}}